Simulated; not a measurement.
{"formula": "Ti2N", "space_group": "P4_2/mnm", "property": "a calculation that gave no result", "of": {"calculation": "a search for hops in a learned potential", "settings": {"ion": "N", "by": "interstitial"}}, "method": {"name": "a search for hops in a learned potential, for the crystal as relaxed in r²SCAN", "program": "UPET 0.3.1, and the DFT code"}, "caution": "Some of these results are doubtful; see the notes after them.", "structure": {"cell": {"a": 4.935, "c": 3.022}, "sites": [["Ti", "4f", 0.2968, 0.2968, 0], ["N", "2a", 0, 0, 0]], "relaxed_in": "r²SCAN", "starting_structure": "a measured one from the Crystallography Open Database"}, "ground_state": {"method": "r²SCAN", "program": "dft", "energy_above_hull_meV_per_atom": 0, "magnetic_order": "none"}, "notes_on_the_results": {"notes": ["No barrier is given for interstitial N, since the search in the learned potential failed to reach the saddle of a hop that may decide the barrier, and a second search, in PET-OMat, gave no sound path either. So DFT had no sound path to calculate. The search ran in the learned potential PET-MAD, in a supercell of 48 atoms that repeats every 9.2 Å, with the crystal's lattice held. The interstitial and its saddles were then relaxed again in a cell of 288 atoms (15.6 Å), whose energies are given. The interstitial is at (0.00, 0.50, 0.00), with 6 Ti at 1.96 to 2.14 Å and 6 N at 2.58 to 2.91 Å. Energies are counted from the interstitial's lowest form. The lowest hops are one of 1.51 Å along c, with its saddle at 0.99 eV; one in which 2 atoms move together, by 2.47 and 2.47 Å, at 2.52 eV; another in which 2 atoms move together, by 2.47 and 2.47 Å, at 2.59 eV; another in which 2 atoms move together, by 2.47 and 2.47 Å, at 3.09 eV. Of 26 candidate hops, 19 were followed to a saddle, and 15 of those proved to be several hops in a row. As the potential relaxes them, without DFT, the hops that it followed to a saddle cross the crystal along c at 0.99 eV, which is at best an upper limit. That figure doesn't count as a value. Halfway along, and roughly relaxed by the potential in the smaller cell, one hop whose saddle wasn't reached lies at 1.15 eV. The search broke down there, so that is no result. Its band had its highest image at 8.78 eV when given up, which is no result either. The search was then repeated with PET-OMat as the potential. As the potential relaxes them, without DFT, the hops that it followed to a saddle cross the crystal along c at 1.19 eV, which is at best an upper limit. That figure doesn't count as a value. Halfway along, and roughly relaxed by the potential in the smaller cell, one hop whose saddle wasn't reached lies at 1.39 eV. The search broke down there, so that is no result. Its band had its highest image at 11.87 eV when given up, which is no result either. Every barrier, place, length and energy here, but the perfect crystal's, comes from structures that the learned potential relaxed and DFT didn't. Fixed settings of the search for hops, unless a run says otherwise: BFGS relaxes the defect's forms to 0.015 eV/Å or for 150 steps, whichever comes first. A band starts with 5 to 9 images between its ends, and has springs of 1 eV/Å² and the improved tangent. FIRE moves it to 0.3 eV/Å or for 25 steps, and then, with its top image climbing and looser limits for the others, to 0.04 eV/Å or for 80 steps. A band that passes a resting place is split there. A top image that hasn't settled is then moved on its own, by BFGS. A hop is given up if its ends relax to other places, if over 0.12 eV/Å is left on its top image, or if an atom jumps over 2.2 Å between images. In a larger cell BFGS relaxes each form and saddle to 0.01 eV/Å or for 110 steps, with a saddle kept from moving along its band. Any band still running 120 minutes into the search is stopped, and so is any relaxation at 180 minutes. Within one search, any second potential only recalculates the energies, with no atom moved, and its figures aren't given here.", "In hindsight, the atoms don't move in step in the hop whose moves are 2.47 and 2.47 Å, though they're said to move together. At the top of its path, at least one of them has under a third of the fastest one's pace, for the length of its move."]}, "run_times": {"this_calculation": ["The learned potential PET-MAD, relaxations and nudged elastic bands for an interstitial's hops (49 atoms, at least 19 paths, minima and saddles relaxed again with 289 atoms): 45 min on 16 vCPUs (AMD EPYC).", "The learned potential PET-OMat, relaxations and nudged elastic bands for an interstitial's hops (49 atoms, at least 19 paths, minima and saddles relaxed again with 289 atoms): 41 min on 16 vCPUs (Intel Xeon).", "Together these used 23 vCPU-hours."]}}